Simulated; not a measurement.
{"formula": "CuInF6", "space_group": "R-3", "property": "magnetic ground state among collinear orders", "method": {"name": "r²SCAN", "program": "dft", "known_error": "On insulators without a U in our tests, it told rightly whether a magnet has a net moment or is an antiferromagnet in 124 of 135, missed measured ordered moments by 0.4 μB on average, and gave an order to 9 of 22 that really have none. Its competing phases and elements may have used one too. Put on one zero, their energies agreed within 0.13 meV per atom in nine of ten, but about one magnetic run in fifty ended in another state."}, "notes": ["The moments are spins alone, and a site's is that within a sphere whose radius is about 0.4 of its atom's shortest bond."], "caution": "Some of these results are doubtful; see the notes after them.", "values": {"magnetic_order": "antiferromagnetic", "kind_of_order_is_decided_in_this_method": true, "net_moment_μB_per_formula_unit": 0.0, "site_moments_μB": {"Cu": [1.24, -1.24], "F": [0.11, -0.11]}, "list_of_orders": [{"order": "the ground state's order (spins opposed in none of the Cu–Cu pairs at 5.01 Å and all at 5.43 Å)", "energy_meV_per_magnetic_atom": -4.0}, {"order": "spins opposed in 2/3 of the Cu–Cu pairs at 5.01 Å and 2/3 at 5.43 Å", "energy_meV_per_magnetic_atom": -1.7}, {"order": "spins opposed in 2/3 of the Cu–Cu pairs at 5.01 Å and 1/3 at 5.43 Å", "energy_meV_per_magnetic_atom": -1.7}, {"order": "parallel spins", "energy_meV_per_magnetic_atom": 0}]}, "structure": {"cell": {"a": 5.01, "c": 13.77}, "sites": [["Cu", "3a", 0, 0, 0], ["In", "3b", 0, 0, 0.5], ["F", "18f", 0.0216, 0.3663, 0.7462]], "relaxed_in": "r²SCAN", "starting_structure": "a calculated one, made by putting other elements into a structure from the Materials Project or the Crystallography Open Database and relaxing it with the learned potential PET-OMat"}, "ground_state": {"method": "r²SCAN", "program": "dft", "energy_above_hull_meV_per_atom": 9}, "notes_on_the_results": {"notes": ["By their coarse meshes of k-points, the list's energies can be several meV off.", "Spins are parallel out to 5.01 Å, and opposed in all of the Cu–Cu pairs at 5.43 Å and in all at 7.39 Å. The spins form alternating (001) layers, 4.6 Å apart.", "This is the lowest state found from five collinear starts. The list's distances and energies, per Cu, are from rougher runs with fewer k-points, on the structure relaxed from parallel spins. With the full k-points, and relaxed only where that promised a gain, this state lies 4.0 meV per Cu below parallel spins. Relaxing this order promised next to no gain, so its structure is the one to which the parallel start relaxed. The list leaves out the state without moments, which lies at +1108.", "Without a U, the gap in r²SCAN of a compound with moments on an open d shell can be several times too narrow."]}}